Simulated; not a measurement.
{"formula": "Zr11Sb18", "space_group": "I-42d", "property": "Mössbauer parameters", "of": {"nucleus": "121Sb"}, "method": {"name": "r²SCAN", "program": "dft", "known_error": "In our tests its isomer shifts missed 16 measured ones by 0.5 mm/s on average, and its quadrupole couplings missed 83 measured ones of various elements, three of them Sb's, by 10% in the median."}, "notes": ["The parameters are for atoms at rest. Velocities are for the γ ray of 37.13 keV. The coupling is eQVzz, for the ground level's tabulated quadrupole moment Q of −543 mb (Stone, IAEA, INDC(NDS)-0833, 2021). A site's number counts its element's sites in the structure's order.", "The isomer shift is against InSb, from the density at the nucleus by a straight line that is fitted to the measured shifts of 16 sites. In our tests that line put InSb itself at +0.47 mm/s, and not at zero. How well it ranks similar crystals hasn't been tested.", "Spin–orbit coupling is left out, which can move the gradients at and beside Sb. In our tests it moved some heavy elements' by next to nothing, and Bi's in Bi₂Se₃ by over half.", "Where the asymmetry is near 1, the signs and Vzz's axis say little."], "structure": {"cell": {"a": 6.823, "c": 60.42}, "sites": [["Zr", "4a", 0, 0, 0], ["Zr", "8c", 0, 0, 0.0889], ["Zr", "8c", 0, 0, 0.1834], ["Zr", "8c", 0, 0, 0.2739], ["Zr", "8c", 0, 0, 0.363], ["Zr", "8c", 0, 0, 0.452], ["Sb", "8d", 0.1596, 0.25, 0.125], ["Sb", "16e", 0.1544, 0.2039, 0.4039], ["Sb", "16e", 0.1565, 0.7249, 0.4849], ["Sb", "16e", 0.1576, 0.6806, 0.2077], ["Sb", "16e", 0.1608, 0.1674, 0.6808]], "relaxed_in": "r²SCAN", "starting_structure": "a measured one from the Crystallography Open Database"}, "values": {"sites": {"Sb1": {"isomer_shift_mm_per_s": -0.57, "quadrupole_coupling_mm_per_s": -19.46, "Vzz_1e21_V_per_m2": 44.4, "asymmetry": 0.05, "Vzz_axis": "at 77° to its shortest bond (to Zr)"}, "Sb2": {"isomer_shift_mm_per_s": -0.13, "quadrupole_coupling_mm_per_s": -13.42, "Vzz_1e21_V_per_m2": 30.6, "asymmetry": 0.55, "Vzz_axis": "at 85° to its shortest bond (to Zr)"}, "Sb3": {"isomer_shift_mm_per_s": -0.38, "quadrupole_coupling_mm_per_s": -16.97, "Vzz_1e21_V_per_m2": 38.7, "asymmetry": 0.19, "Vzz_axis": "at 88° to its shortest bond (to Zr)"}, "Sb4": {"isomer_shift_mm_per_s": 0.05, "quadrupole_coupling_mm_per_s": 11.47, "Vzz_1e21_V_per_m2": -26.2, "asymmetry": 0.95, "Vzz_axis": "at 17° to its shortest bond (to Zr)"}, "Sb5": {"isomer_shift_mm_per_s": 0.13, "quadrupole_coupling_mm_per_s": 11.69, "Vzz_1e21_V_per_m2": -26.7, "asymmetry": 0.6, "Vzz_axis": "at 21° to its shortest bond (to Zr)"}}, "mean_isomer_shift_mm_per_s": -0.14}, "ground_state": {"method": "r²SCAN", "program": "dft", "energy_above_hull_meV_per_atom": 23, "magnetic_order": "none"}, "notes_on_the_results": {"notes": ["By Löwdin's projections, Sb1's valence shell holds 1.66 s and 3.47 p electrons, of which the p orbital along the axis of Vzz holds 0.92 electrons, and the two across it 1.28 each on average; Sb2's valence shell holds 1.63 s and 3.50 p electrons, of which the p orbital along the axis of Vzz holds 1.00 electrons, and the two across it 1.25 each on average; Sb3's valence shell holds 1.65 s and 3.49 p electrons, of which the p orbital along the axis of Vzz holds 0.96 electrons, and the two across it 1.27 each on average. These counts move charge from anions to cations, so they compare only between sites with like neighbours, and to about 0.03 electron. In our tests such counts followed large changes of a gradient, but not always those of about 10%. In a few test crystals an s electron was worth about −19 mm/s of shift, and a p electron +1."]}, "run_times": {"this_property": ["r²SCAN single point with electric field gradients, 2 runs (58 atoms): 79 s (49 k-points) and 2.7 min (81 k-points) on 16 vCPUs (AMD EPYC).", "r²SCAN single point (58 atoms, 81 k-points): 2.9 min on 16 vCPUs (AMD EPYC).", "Together these used 1.8 vCPU-hours."]}}